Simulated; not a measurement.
{"formula": "FeTiO3", "space_group": "R-3", "property": "the elastic constants, and the bulk, shear and Young's moduli", "method": {"name": "small strains, starting from the crystal as relaxed in rVV10", "program": "VASP 6.6.1", "run_in": "rVV10", "as_run": ["VASP strained the relaxed crystal, in rVV10."], "in_general": "The cell is strained slightly along each independent direction, its atoms are relaxed, and the elastic constants are read from the stresses, in the ground state's own method and magnetic order. The moduli are Hill's means for a dense polycrystal at 0 K. They say how a perfect crystal gives at first, and nothing of when it yields or breaks. Our DFT code, VASP or ABINIT gives the forces and stresses, and our own scripts fit the constants to them. Outside our DFT code they also relax the atoms, and they correct VASP's stress for its cutoff.", "caveats": ["The ground state's runs didn't search the filling of the open d or f shell, so a state of lower energy, perhaps with a gap, may have been missed."]}, "notes": ["VASP strained the relaxed crystal, in rVV10."], "values": {"bulk_modulus_in_GPa": null, "shear_modulus_in_GPa": null, "Young's_modulus_in_GPa": null}, "structure": {"cell": {"a": 5.106, "c": 14.095}, "sites": [["Fe", "6c", 0, 0, 0.1476], ["Ti", "6c", 0, 0, 0.3525], ["O", "18f", 0.0157, 0.3644, 0.9203]], "relaxed_in": "rVV10", "starting_structure": "a measured one from the Crystallography Open Database"}, "notes_on_the_results": {"notes": ["Stiffness: no result. A strained cell's calculation didn't finish."]}, "run_times": {"this_calculation": ["The learned potential PET-OMat, finite-difference Hessian to precondition DFT's relaxation, 2 runs (10 atoms): 9 to 10 s each on 4 vCPUs (AMD EPYC).", "VASP, rVV10 relaxation in a fixed cell for the elastic constants (10 atoms, 11×11×11 k-mesh, spin-polarised, 11 steps): 5.6 h on 16 vCPUs (AMD EPYC).", "VASP, rVV10 relaxation in a fixed cell for the elastic constants, unfinished (10 atoms, 11×11×11 k-mesh, spin-polarised): 6.0 h on 16 vCPUs (AMD EPYC).", "Together these used 186 vCPU-hours."]}}